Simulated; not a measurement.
{"step": "CH2NC* → CH2* + CN*", "face": "δ-Ni₂Si(100)", "about": "Part of a network of reactions for the thermal atomic layer deposition of Ni2Si on itself. The slab was cut from the crystal at rev-vdW-DF2's lattice (a = 5.016, b = 3.715, c = 7.040 Å), and is 6.9 Å thick, with its lowest 44% of atoms held and Ni outermost. In rev-vdW-DF2 it had the lowest surface energy, by only 1 to 3%, of 57 endings of 9 low-index faces that aren't polar, each in its smallest cell, at chemical potentials midway between those of the film's equilibria with its two neighbouring solids. In rev-vdW-DF2's tests of this slab with Cl, CO and an adatom, a finer k-mesh than the energies' moved an energy of adsorption by up to 0.007 eV (0.5%), a wider cell (where the site was the same) by 0.009 eV (0.7%), and more held layers by 0.07 eV (5.0%), where the percentages are of those energies' mean size. The film is taken to be this form of the crystal, though it may grow in another, or be amorphous.", "method": "Plane-wave PAW DFT in our DFT code. rev-vdW-DF2 made the structures and vibrations, from starts that learned potentials proposed, and r²SCAN+rVV10, optB88-vdW and RPBE are single points on those structures. optB88-vdW is close kin to rev-vdW-DF2, so their agreement shows little, and RPBE has no dispersion, so it binds large fragments too weakly. A star marks what is adsorbed. Each fragment is alone in its cell on a clean face, where a film that grows is crowded and rough. Energies are electronic, with no zero-point energy unless they say so. The slab is Ni48Si24, with its lowest 32 atoms held, in a cell of 1.05 nm² by 22.5 Å, with a dipole correction. Its k-mesh is 2×2 shifted for structures and 3×3 for energies, which are extrapolated from a Gaussian smearing of 0.2 eV. Each energy had a search for lower electronic states. rev-vdW-DF2's also tested for a magnet, and the other methods have spin only where it found one. Wavenumbers are with the slab held still, so by the reduced mass the stretch of a bond to one of its atoms is too low, by up to about half where that atom is much the lighter. Reactants and products are each at their lowest found, and apart, from runs that aren't among those timed here. Atoms count as bonded within 1.22 times the sum of their covalent radii plus 0.1 Å, and hollows of different stacking aren't told apart.", "search": "The learned potential PET-MAD began 18 scans and 40 guesses with the bonds half made, and refined the lowest, which it also tried at 24 other places. Another learned potential climbed from 32 copies of the lowest tops. DFT tried 2 of the lowest paths, and a lower one may exist. Moves between sites and conformers are taken to be faster than the step. One calculator jumped between all these structures, which is the likely cause of any warning on its trajectory's energy.", "known_errors": ["Against 15 barriers of small molecules on Ru, Rh, Ir and NiAl, derived from measurements (three are those of functionals that match molecular beams, one of them RPBE), the mean absolute error was 0.41 eV (46% of the mean size) in rev-vdW-DF2, 0.50 (55%) in r²SCAN+rVV10, 0.35 (39%) in optB88-vdW and 0.16 (18%) in RPBE. On average rev-vdW-DF2 put the 7 from the gas 0.56 eV (77%) too low, the 5 splittings on the surface 0.29 eV (31%) too low and the 3 recombinations 0.28 eV (22%) too high. In rev-vdW-DF2, 29 differences between them of over 0.2 eV (0.87 on average) were 58% off, and 86% had the right sign. So rev-vdW-DF2 missed our pass mark (0.2 eV and 25%, with differences under 50% off and 85% right in sign). RPBE met it. Trends between faces are barely tested. No measured case had a halogen, a precursor or a large ligand, or was on Mo or a silicide.", "A random 162 steps were searched again on PET-MAD alone, about three times as hard and from another seed. In rev-vdW-DF2 its top was over 0.1 eV lower (about 14% of a typical barrier) in 24, and that much higher in 11. Only 10 of the lower ones were converged saddles that lead to the products, and those were at most 0.5 eV lower.", "As a test of the program alone, VASP made r²SCAN+rVV10 single points on the same structures for 1099 steps of smaller fragments without spin. Its barriers differed from our DFT code's by a mean 0.004 eV (0.6% of their mean size), and by at most 0.03."], "outcome": "The top is a saddle that was converged on DFT's forces, with a negative curvature along its mode. DFT relaxations from its two sides gave the structures before and after it. Those could stop at 0.05 eV/Å, so either may be a shelf and no true minimum.", "top_above_the_reactants_eV": {"rev-vdW-DF2": 0.73, "r²SCAN+rVV10": 0.68, "optB88-vdW": 0.79, "RPBE": 0.82, "range": "0.14 eV, 19% of their mean size (0.11 eV without RPBE)"}, "reaction_energy_eV": {"rev-vdW-DF2": -0.3, "r²SCAN+rVV10": -0.47, "optB88-vdW": -0.3, "RPBE": -0.28, "range": "0.19 eV, 56% of their mean size (0.17 eV without RPBE)", "signs": "agree"}, "rates": {"about": "By transition-state theory, at kT/h over the highest in free energy of the top and the two sides, with no tunnelling, diffusion or count of equivalent paths. Where two fragments meet, a constant is per site, and is to be multiplied by both coverages. The adsorbate's atoms vibrate harmonically on a rigid slab, with imaginary modes and those under 50 cm⁻¹ raised to that, which understates the entropy of what is loosely bound.", "°C": [200, 300, 400], "forward": {"rev-vdW-DF2_zero_point_change_to_the_top_eV": -0.07, "rev-vdW-DF2_prefactor_over_the_top_at_300_°C_per_s": "3.2e+12", "log10_rate_constant_per_s": {"rev-vdW-DF2": [5.4, 6.7, 7.6], "r²SCAN+rVV10": [6.0, 7.2, 8.0], "optB88-vdW": [4.8, 6.2, 7.1], "RPBE": [4.5, 6.0, 7.0], "range": [1.5, 1.2, 1.0], "range_without_RPBE": [1.2, 1.0, 0.9]}}, "backward": {"rev-vdW-DF2_zero_point_change_to_the_top_eV": 0.0, "rev-vdW-DF2_prefactor_over_the_top_at_300_°C_per_s": "3.8e+12", "log10_rate_constant_per_s": {"rev-vdW-DF2": [1.6, 3.5, 4.8], "r²SCAN+rVV10": [0.4, 2.5, 4.0], "optB88-vdW": [0.9, 2.9, 4.4], "RPBE": [0.9, 3.0, 4.4], "range": [1.2, 1.0, 0.8], "range_without_RPBE": [1.2, 1.0, 0.8]}}}, "in_rev-vdW-DF2": {"apart": {"CH2NC*": "C to 1 Ni (×2)", "CH2*": "C to 1 Ni and 1 Si", "CN*": "C to 1 Ni; N to 1 Ni"}, "along_the_path": {"before": {"eV_against_the_top_on_the_structures_mesh": -0.49, "parting_N2–C3_Å": 1.42, "bonded": "C to 1 Ni; N to 1 Ni; C to 2 Ni"}, "top": {"eV_against_the_top_on_the_structures_mesh": 0.0, "parting_N2–C3_Å": 1.92, "bonded": "C to 1 Ni; N to 1 Ni; C to 2 Ni"}, "after": {"eV_against_the_top_on_the_structures_mesh": -0.44, "parting_N2–C3_Å": 2.79, "bonded": "C to 1 Ni; N to 1 Ni; C to 2 Ni"}}, "at_the_top": {"bonds_to_the_slab_Å": {"C1–Ni(s)": [1.8], "N2–Ni(s)": [2.01], "C3–Ni(s)": [1.98, 2.02]}, "own_bonds_Å": {"C1–N2": 1.22, "C3–H4": 1.1, "C3–H5": 1.1}, "bader_charge_e": -0.64, "bader_charges_e": {"C1": 0.6, "N2": -1.19, "C3": -0.19, "H4": 0.07, "H5": 0.08}, "work_function_eV": {"clean": 4.95, "with_it": 5.01}, "d_band_centre_of_the_bonded_atoms_when_clean_eV": -1.43, "largest_move_of_a_slab_atom_Å": 0.48, "wavenumbers_cm-1": "388i 153 178 258 327 404 421 469 625 865 979 1327 1736 2986 3070", "structure_Å": "C1 0.00 0.00 1.32; N2 -0.74 0.83 1.82; C3 -0.37 2.67 1.41; H4 -1.04 3.15 2.13; H5 0.64 2.56 1.81; Ni(s) 0.94 -0.89 0.06; Ni(s) -1.53 1.59 0.14; Ni(s) 0.07 3.38 -0.38"}}, "run_times": ["a search for a fragment's poses with the learned potential PET-MAD (77 atoms): 449 s on 16 vCPUs (Intel Xeon).", "a search for a step's saddles with the learned potential PET-MAD (77 atoms): 472 s on 16 vCPUs (AMD EPYC).", "rev-vdW-DF2 search for a saddle and its ends in our DFT code, with the learned potential PET-MAD choosing the steps (77 atoms): 425 s on 16 vCPUs (AMD EPYC).", "rev-vdW-DF2 relaxation of a slab in our DFT code (72 atoms): 23 s on 16 vCPUs (AMD EPYC).", "rev-vdW-DF2 single point on a slab in our DFT code, with a search for lower electronic states, 3 runs (72 to 77 atoms): 21 to 685 s each on 16 vCPUs (AMD EPYC, Intel Xeon).", "r²SCAN+rVV10 single point on a slab in our DFT code, with a search for lower electronic states, 2 runs (72 to 77 atoms): 89 to 286 s each on 16 vCPUs (AMD EPYC).", "optB88-vdW single point on a slab in our DFT code, with a search for lower electronic states, 2 runs (72 to 77 atoms): 32 to 39 s each on 16 vCPUs (AMD EPYC).", "RPBE single point on a slab in our DFT code, with a search for lower electronic states, 2 runs (72 to 77 atoms): 26 to 54 s each on 16 vCPUs (AMD EPYC).", "searches for saddles and their ends with a learned potential, and not DFT (77 atoms): 29 s on one shared H100.", "rev-vdW-DF2 force constants of an adsorbate by finite differences in our DFT code (77 atoms): 363 s on 16 vCPUs (AMD EPYC)."]}